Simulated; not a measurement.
{"formula": "Y2Pd9Pt", "space_group": "P4/mmm", "property": "orbital make-up of the electronic states", "method": {"name": "r²SCAN, with Löwdin's projections of the states", "program": "our DFT code", "known_error": "In our tests on 61 crystals, our DFT code and VASP agreed within 0.05 eV on a centre and 1 point on a share nine times in ten, but another choice of orbitals often changes a share by 10 to 60% of itself, and typically moves a centre by 0.1 eV, or by 0.3 for an early metal's d and 0.7 for a metal's p."}, "notes": ["Our DFT code projects the states on free atoms' orbitals, made orthogonal by Löwdin's method, and our own script averages over energy, so counts and shares are approximate.", "A shell's centre is the mean energy of the middle 80% of its filled states, over all its element's atoms, and its marks are the means around their 10% and 90% points. Its count includes its share of the bonds, so a formally empty shell has one too.", "Energies are from the Fermi level, and states are counted down to −12 eV, or −17 for Y 4d. A shell may have gaps between its marks, so its centre is a mean and needn't be a level. Weight in a distant band can pull a mark far out, and the centre too.", "Densities of states are of both spins, and are converged to about 5%, except beside narrow peaks and in dips. Those at the Fermi level are averaged over about 0.1 eV, so beside a steep edge they take in its tail.", "The rest of the states lies in shells that aren't named, such as most elements' outer s, or in no orbital, as between the atoms. Most metals' empty p shells aren't projected on, so their neighbours' counts and shares take in part of that weight.", "The d shell of Y is wide enough to take in part of the neighbours' states, so its weight in the filled states and at the Fermi level can be too high.", "These states are calculated without spin–orbit coupling, which would split Pt 5d."], "values": {"filled_shells": {"Y 4d": {"electrons_per_atom": 1.9, "centre_eV": -2.87, "lower_mark_eV": -4.5, "upper_mark_eV": -0.8}, "Pd 4d": {"electrons_per_atom": 9.3, "centre_eV": -2.55, "lower_mark_eV": -4.3, "upper_mark_eV": -0.7}, "Pt 5d": {"electrons_per_atom": 9.0, "centre_eV": -2.59, "lower_mark_eV": -4.6, "upper_mark_eV": -0.4}}, "states_at_the_fermi_level_per_eV_per_atom": 0.7, "mean_states_per_eV_per_atom_in_ranges_from_the_fermi_level": {"−1.5 to 0 eV": 1.37, "−0.3 to 0 eV": 1.21, "0 to 0.3 eV": 0.4, "0 to 1.5 eV": 0.3}, "shares_at_the_fermi_level_percent": {"Pd 4d": 69, "Pt 5d": 15, "Y 4d": 5, "the rest": 12}, "states_at_the_fermi_level_per_eV_per_atom_of_its_element": {"Y 4d": 0.2, "Pd 4d": 0.64, "Pt 5d": 1.25}}, "structure": {"cell": {"a": 4.031, "c": 12.137}, "sites": [["Y", "2g", 0, 0, 0.3283], ["Pd", "1c", 0.5, 0.5, 0], ["Pd", "2e", 0, 0.5, 0.5], ["Pd", "2h", 0.5, 0.5, 0.329], ["Pd", "4i", 0, 0.5, 0.1583], ["Pt", "1a", 0, 0, 0]], "relaxed_in": "r²SCAN", "starting_structure": "a calculated one from the Alexandria database"}, "ground_state": {"method": "r²SCAN", "program": "our DFT code", "energy_above_hull_meV_per_atom": 38, "magnetic_order": "none"}, "notes_on_the_results": {"notes": ["Within 1.5 eV of the Fermi level the density of states, per eV and atom and averaged over about 0.1 eV, is highest (2.04) at the lower end of that range. Within 1.5 eV of the Fermi level it is lowest (0.16) at the upper end of that range."]}, "run_times": {"this_property": ["Our DFT code, r²SCAN single point with density of states (12 atoms, 243 k-points, 1,536-point k-mesh for the density of states): 24 s on 16 vCPUs (AMD EPYC)."]}}